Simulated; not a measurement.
{"formula": "YMg2Pt2", "space_group": "I4/mmm", "property": "orbital make-up of the electronic states", "method": {"name": "r²SCAN, with Löwdin's projections of the states", "program": "our DFT code", "known_error": "In our tests on 61 crystals, our DFT code and VASP agreed within 0.05 eV on a centre and 1 point on a share nine times in ten, but another choice of orbitals often changes a share by 10 to 60% of itself, and typically moves a centre by 0.1 eV, or by 0.3 for an early metal's d and 0.7 for a metal's p."}, "notes": ["Our DFT code projects the states on free atoms' orbitals, made orthogonal by Löwdin's method, and our own script averages over energy, so counts and shares are approximate.", "A shell's centre is the mean energy of the middle 80% of its filled states, over all its element's atoms, and its marks are the means around their 10% and 90% points. Its count includes its share of the bonds, so a formally empty shell has one too.", "Energies are from the Fermi level, and states are counted down to −12 eV, or −17 for Y 4d. A shell may have gaps between its marks, so its centre is a mean and needn't be a level. Weight in a distant band can pull a mark far out, and the centre too.", "Densities of states are of both spins, and are converged to about 5%, except beside narrow peaks and in dips. Those at the Fermi level are averaged over about 0.1 eV, so beside a steep edge they take in its tail.", "The d shell of Y is wide enough to take in part of the neighbours' states, so its weight in the filled states and at the Fermi level can be too high.", "These states are calculated without spin–orbit coupling, which would split Pt 5d."], "caution": "Some of these results are doubtful; see the notes after them.", "values": {"filled_shells": {"Y 4d": {"electrons_per_atom": 2.0, "centre_eV": -2.88, "lower_mark_eV": -5.1, "upper_mark_eV": -0.3}, "Pt 5d": {"electrons_per_atom": 9.3, "centre_eV": -3.37, "lower_mark_eV": -4.5, "upper_mark_eV": -2.3}}, "states_at_the_fermi_level_per_eV_per_atom": 0.45, "mean_states_per_eV_per_atom_in_ranges_from_the_fermi_level": {"−1.5 to 0 eV": 0.34, "−0.3 to 0 eV": 0.41, "0 to 0.3 eV": 0.47, "0 to 1.5 eV": 0.52}, "shares_at_the_fermi_level_percent": {"Y 4d": 31, "Pt 5d": 14, "the rest": 55}, "states_at_the_fermi_level_per_eV_per_atom_of_its_element": {"Y 4d": 0.71, "Pt 5d": 0.16}}, "structure": {"cell": {"a": 3.991, "c": 12.442}, "sites": [["Y", "2a", 0, 0, 0], ["Mg", "4d", 0, 0.5, 0.25], ["Pt", "4e", 0, 0, 0.3928]], "relaxed_in": "r²SCAN", "starting_structure": "a calculated one from the Alexandria database"}, "ground_state": {"method": "r²SCAN", "program": "our DFT code", "energy_above_hull_meV_per_atom": 53, "magnetic_order": "none"}, "notes_on_the_results": {"notes": ["Within 1.5 eV of the Fermi level the density of states, per eV and atom and averaged over about 0.1 eV, is highest (0.59) at the upper end of that range. Within 1.5 eV of the Fermi level it is lowest (0.25) at −1.00 eV.", "The rest of the states lies in shells that aren't named, such as most elements' outer s, or in no orbital, as between the atoms. At the Fermi level it is so large that the named shells are a poor description. Most metals' empty p shells aren't projected on, so their neighbours' counts and shares take in part of that weight."]}, "run_times": {"this_property": ["Our DFT code, r²SCAN single point with density of states (5 atoms, 9×9×9 k-mesh, 17×17×17 k-mesh for the density of states): 18 s on 4 vCPUs (AMD EPYC)."]}}